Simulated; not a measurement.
{"formula": "Ca2Ni5C3", "space_group": "P4/mbm", "property": "electric field gradients and quadrupole couplings", "method": {"name": "r²SCAN", "program": "our DFT code", "known_error": "In our tests on 74 crystals, 83 quadrupole couplings of various elements lay typically 10% from the measured ones, and within 25% four times in five, though small ones can be far off."}, "notes": ["The gradients are for atoms at rest. Vzz is the tensor's principal value of largest size. A coupling is the size of eQVzz/h, for the isotope's tabulated quadrupole moment Q (Stone, IAEA, INDC(NDS)-0833, 2021). A site's number counts its element's sites in the structure's order."], "caution": "Some of these results are doubtful; see the notes after them.", "values": {"sites": {"Ca": {"Vzz_1e21_V_per_m2": 1.39, "asymmetry": 0.54, "Vzz_axis": "at right angles to c", "isotope": "43Ca", "quadrupole_coupling_size_MHz": 1.37, "highest_NQR_line_MHz": 0.285}, "Ni1": {"Vzz_1e21_V_per_m2": 1.92, "asymmetry": 0.0, "isotope": "61Ni", "quadrupole_coupling_size_MHz": 7.54, "highest_NQR_line_MHz": 3.77}, "Ni2": {"Vzz_1e21_V_per_m2": -2.13, "asymmetry": 0.68, "isotope": "61Ni", "quadrupole_coupling_size_MHz": 8.36, "highest_NQR_line_MHz": 4.49}, "C1": {"Vzz_1e21_V_per_m2": 1.05, "asymmetry": 0.0}, "C2": {"Vzz_1e21_V_per_m2": -3.05, "asymmetry": 0.29}}}, "structure": {"cell": {"a": 8.157, "c": 3.879}, "sites": [["Ca", "4g", 0.1545, 0.6545, 0], ["Ni", "2a", 0, 0, 0], ["Ni", "8j", 0.0786, 0.212, 0.5], ["C", "2b", 0, 0, 0.5], ["C", "4h", 0.4421, 0.9421, 0.5]], "relaxed_in": "r²SCAN", "starting_structure": "a guess, made by putting other elements into another crystal's structure, and relaxing or resizing it with learned potentials"}, "ground_state": {"method": "r²SCAN", "program": "our DFT code", "energy_above_hull_meV_per_atom": 7, "magnetic_order": "none"}, "notes_on_the_results": {"notes": ["The gradient at Ni1 and Ni2 is less sure than the known error says. In our repeats of gradients over 0.3 × 10²¹ V/m² that passed our other checks, our DFT code's and VASP's sizes differed by over a quarter at 17 of 48 sites of Ni and 12 of 44 of Ir, against 4% of all others.", "At Ni1, Ni2, C1 and C2, a coarser mesh of k-points may change the gradient by up to a quarter, or by 0.04 × 10²¹ V/m² where it is small."]}, "run_times": {"this_property": ["Our DFT code, r²SCAN single point with electric field gradients, 2 runs (20 atoms): 14 s (350 k-points) and 23 s (704 k-points) on 16 vCPUs (AMD EPYC)."]}}